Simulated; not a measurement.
{"formula": "Ba2Pd2SbAs", "space_group": "P-6m2", "property": "orbital make-up of the electronic states", "method": {"name": "r²SCAN+rVV10, with Löwdin's projections of the states", "program": "our DFT code", "known_error": "In our tests on 61 crystals, our DFT code and VASP agreed within 0.05 eV on a centre and 1 point on a share nine times in ten, but another choice of orbitals often changes a share by 10 to 60% of itself, and typically moves a centre by 0.1 eV, or by 0.3 for an early metal's d and 0.7 for a metal's p."}, "notes": ["Our DFT code projects the states on free atoms' orbitals, made orthogonal by Löwdin's method, and our own script averages over energy, so counts and shares are approximate.", "A shell's centre is the mean energy of the middle 80% of its filled states, over all its element's atoms, and its marks are the means around their 10% and 90% points. Its count includes its share of the bonds, so a formally empty shell has one too.", "Energies are from the Fermi level, and states are counted down to −12 eV, or −17 for Ba 5p, Sb 5s, Sb 5p, As 4s and As 4p. A shell may have gaps between its marks, so its centre is a mean and needn't be a level. Weight in a distant band can pull a mark far out, and the centre too.", "Densities of states are of both spins, and are converged to about 5%, except beside narrow peaks and in dips. Those at the Fermi level are averaged over about 0.1 eV, so beside a steep edge they take in its tail.", "The rest of the states lies in shells that aren't named, such as most elements' outer s, or in no orbital, as between the atoms. Most metals' empty p shells aren't projected on, so their neighbours' counts and shares take in part of that weight.", "The empty d shell of Ba is projected on for the shares, and not for the counts.", "The d shell of Ba is wide enough to take in part of the neighbours' states, so its weight at the Fermi level can be too high.", "These states are calculated without spin–orbit coupling, which would split Ba 5p and Sb 5p."], "values": {"filled_shells": {"Ba 5p": {"electrons_per_atom": 6.0, "centre_eV": -13.1, "lower_mark_eV": -13.4, "upper_mark_eV": -12.5}, "Pd 4d": {"electrons_per_atom": 9.4, "centre_eV": -2.57, "lower_mark_eV": -3.8, "upper_mark_eV": -1.2}, "Sb 5s": {"electrons_per_atom": 1.7, "centre_eV": -9.12, "lower_mark_eV": -9.6, "upper_mark_eV": -5.4}, "Sb 5p": {"electrons_per_atom": 4.1, "centre_eV": -2.11, "lower_mark_eV": -4.2, "upper_mark_eV": -0.2}, "As 4s": {"electrons_per_atom": 1.7, "centre_eV": -10.14, "lower_mark_eV": -11.2, "upper_mark_eV": -7.3}, "As 4p": {"electrons_per_atom": 4.3, "centre_eV": -2.07, "lower_mark_eV": -3.9, "upper_mark_eV": -0.2}}, "states_at_the_fermi_level_per_eV_per_atom": 0.68, "mean_states_per_eV_per_atom_in_ranges_from_the_fermi_level": {"−1.5 to 0 eV": 0.81, "−0.3 to 0 eV": 1.18, "0 to 0.3 eV": 0.36, "0 to 1.5 eV": 0.24}, "shares_at_the_fermi_level_percent": {"Sb 5p": 33, "Pd 4d": 26, "As 4p": 19, "Ba 5d": 15, "Sb 5s": 1, "As 4s": 1, "the rest": 6}, "states_at_the_fermi_level_per_eV_per_atom_of_its_element": {"Ba 5d": 0.3, "Pd 4d": 0.53, "Sb 5s": 0.023, "Sb 5p": 1.35, "As 4s": 0.02, "As 4p": 0.75}}, "structure": {"cell": {"a": 4.47, "c": 9.648}, "sites": [["Ba", "2g", 0, 0, 0.233], ["Pd", "1c", "1/3", "2/3", 0], ["Pd", "1f", "2/3", "1/3", 0.5], ["Sb", "1d", "1/3", "2/3", 0.5], ["As", "1e", "2/3", "1/3", 0]], "relaxed_in": "r²SCAN+rVV10", "starting_structure": "a calculated one from the Open Quantum Materials Database"}, "ground_state": {"method": "r²SCAN+rVV10", "program": "our DFT code", "energy_above_hull_meV_per_atom": 14, "magnetic_order": "none"}, "notes_on_the_results": {"notes": ["Within 1.5 eV of the Fermi level the density of states, per eV and atom and averaged over about 0.1 eV, is highest (1.26) at −0.25 eV. It stays above half of that from −1.03 to +0.03 eV. Within 1.5 eV of the Fermi level it is lowest (0.18) at +0.95 eV."]}, "run_times": {"this_property": ["Our DFT code, r²SCAN+rVV10 single point with density of states, 2 runs (6 atoms, 324 k-points, 2,023-point k-mesh for the density of states): 18 to 25 s each on 16 vCPUs (AMD EPYC).", "Of these, the runs added for the analysis of the shells (methods run: r²SCAN+rVV10) used 6.7 vCPU-minutes.", "Of these, the runs added for the analysis of the Fermi level (methods run: r²SCAN+rVV10) used 4.8 vCPU-minutes.", "A calculation may also rest on runs that weren't added for it."]}}